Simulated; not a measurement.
{"formula": "K2Li4SbAs", "space_group": "Pmm2", "property": "relaxed structure and formation energy", "method": {"name": "r²SCAN", "program": "dft", "known_error": "On compounds other than oxides and halides in our tests, it missed measured formation enthalpies by 0.06 eV per atom and volumes by 1.6% on average. Its competing phases and elements may have used any of our builds. Put on one zero, their energies agreed within 0.13 meV per atom in nine of ten, but about one magnetic run in fifty ended in another state."}, "notes": ["A learned potential took the relaxation's first steps, and DFT finished it. No distortion of lower symmetry was looked for, except any that an order of spins or orbitals brings, so the crystal may be unstable against one.", "The values with spin–orbit coupling rest on a further run, with no atom moved. All the others leave it out.", "The hull is built from a list of measured and predicted phases of these elements, in the same method. Most of those were relaxed by a learned potential and then loosely by DFT, which in a few left the potential's cell as it was.", "A label such as K1 counts that element's sites, in the structure's order.", "Our list of phases has no other structure of this formula, so none was compared."], "caution": "Some of these results are doubtful; see the notes after them.", "values": {"formation_energy_eV_per_atom": -0.701, "energy_above_hull_meV_per_atom": 24, "cohesive_energy_eV_per_atom": 2.38, "band_gap_eV": 1.16, "gap_is_direct": true, "least_direct_gap_eV": 1.16, "density_g_per_cm3": 2.47, "volume_Å3_per_atom": 25.45, "magnetic_order": "none", "formation_energy_with_spin_orbit_eV_per_atom": -0.701, "band_gap_with_spin_orbit_eV": 1.14, "least_direct_gap_with_spin_orbit_eV": 1.14, "dimensions_of_bonding": 3, "is_polar": true, "nearest_neighbours_Å": {"Li–Li": 2.57, "Li–As": 2.59, "Li–Sb": 2.76, "K–Li": 3.4}, "neighbours": {"K1": "8 Li (2 at 3.40, 2 at 3.52 and 4 at 3.66 Å), 2 As at 3.59 Å, 2 Sb at 3.75 Å and 4 K at 4.35 Å", "K2": "8 Li (2 at 3.40, 2 at 3.64 and 4 at 3.65 Å), 2 Sb at 3.64 Å, 2 As at 3.73 Å and 4 K at 4.35 Å [2 more Sb at 4.27 Å]", "Li1": "3 Li (1 at 2.57 and 2 at 2.72 Å), 2 As at 2.67 Å, 1 Sb at 2.79 Å and 4 K (1 at 3.40, 1 at 3.52 and 2 at 3.65 Å)", "Li2": "1 As at 2.59 Å, 3 Li (2 at 2.72 and 1 at 2.87 Å), 2 Sb at 2.76 Å and 4 K (1 at 3.40, 1 at 3.64 and 2 at 3.66 Å)", "Sb": "6 Li (4 at 2.76 and 2 at 2.79 Å) and 4 K (2 at 3.64 and 2 at 3.75 Å) [2 more K at 4.27 Å]", "As": "6 Li (2 at 2.59 and 4 at 2.67 Å) and 4 K (2 at 3.59 and 2 at 3.73 Å)"}, "lowest_mixture_of_other_formulas": [{"formula": "Li3As", "space_group": "P6_3/mmc", "share_of_atoms": 0.5, "formation_energy_eV_per_atom": -0.823, "structure_is_from": "the Materials Project"}, {"formula": "K3Sb", "space_group": "P6_3/mmc", "share_of_atoms": 0.25, "formation_energy_eV_per_atom": -0.558, "structure_is_from": "the Materials Project"}, {"formula": "KLi2Sb", "space_group": "Pmmn", "share_of_atoms": 0.25, "formation_energy_eV_per_atom": -0.699, "structure_is_by_analogy": true}], "energy_above_that_mixture_meV_per_atom": 24}, "structure": {"cell": {"a": 4.606, "b": 6.882, "c": 6.422}, "sites": [["K", "1a", 0, 0, 0], ["K", "1d", 0.5, 0.5, 0.2056], ["Li", "2g", 0, 0.1866, 0.4901], ["Li", "2h", 0.5, 0.2915, 0.6853], ["Sb", "1b", 0, 0.5, 0.7661], ["As", "1c", 0.5, 0, 0.4295]], "relaxed_in": "r²SCAN", "before_relaxation": {"source": "a calculated one from the Open Quantum Materials Database", "space_group": "Pmm2", "cell": {"a": 4.573, "b": 6.806, "c": 6.314}, "sites": [["K", "1a", 0, 0, 0], ["K", "1d", 0.5, 0.5, 0.2155], ["Li", "2g", 0, 0.1883, 0.49], ["Li", "2h", 0.5, 0.2892, 0.693], ["Sb", "1b", 0, 0.5, 0.7751], ["As", "1c", 0.5, 0, 0.4272]]}}, "notes_on_the_results": {"notes": ["The formation energy is relative to bcc K, bcc Li, rhombohedral Sb and black As (not its usual form).", "No moments survive from a start with parallel spins.", "The band gap is direct, at Γ.", "Without spin–orbit coupling, a narrow gap in r²SCAN of a compound of Sb, Te, Hg or Tl can be too wide as well as too narrow."]}, "run_times": {"relaxation_and_ground_state": ["The learned potential PET-MAD, first guess at the structure, which DFT may not use (8 atoms): 17 s on 4 vCPUs (AMD EPYC).", "r²SCAN single point, 3 runs (8 atoms): from 7 s (45 k-points) to 18 s (200 k-points) on 4 vCPUs (Intel Xeon), summing to 42 s.", "r²SCAN relaxation (8 atoms, 48 k-points, 6 steps): 19 s on 4 vCPUs (Intel Xeon).", "r²SCAN single point with band energies, 2 runs (8 atoms, 48 k-points): 7 s (bands at 4 k-points) and 22 s (bands at 78 k-points) on 4 vCPUs (Intel Xeon).", "r²SCAN+SOC single point with band energies (8 atoms, 45 k-points, bands at 12 k-points): 15 s on 4 vCPUs (Intel Xeon).", "Together these used 8.1 vCPU-minutes."]}}